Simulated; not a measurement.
{"formula": "ScVP", "space_group": "Pnma", "property": "magnetic ground state among collinear orders", "method": {"name": "r²SCAN", "program": "dft", "known_error": "On metals of V to Ni other than oxides and halides in our tests, it told rightly whether a magnet has a net moment or is an antiferromagnet in 82 of 96, made strong magnets' net moments 14% too large on average, and gave moments to 13 of 22 that have no magnetic order. Its competing phases and elements may have used any of our builds. Put on one zero, their energies agreed within 0.13 meV per atom in nine of ten, but about one magnetic run in fifty ended in another state."}, "notes": ["The moments are spins alone, and a site's is that within a sphere whose radius is about 0.4 of its atom's shortest bond.", "Plain r²SCAN's moments in the antiferromagnetic metals that we tested were about right where the measured ones are large, but 1 to 2 μB too high where those are about 2 μB or less. Plain r²SCAN also gives moments, small or large, to many metals that have no magnetic order."], "caution": "Some of these results are doubtful; see the notes after them.", "values": {"magnetic_order": "antiferromagnetic", "kind_of_order_is_decided_in_this_method": false, "net_moment_μB_per_formula_unit": 0.0, "site_moments_μB": {"V": [0.35, -0.35]}, "list_of_orders": [{"order": "the ground state's order (spins opposed in all of the V–V pairs at 2.53 Å)", "energy_meV_per_magnetic_atom": -0.3}, {"order": "no moments", "energy_meV_per_magnetic_atom": 0}]}, "structure": {"cell": {"a": 6.616, "b": 3.512, "c": 7.844}, "sites": [["Sc", "4c", 0.0443, 0.25, 0.1647], ["V", "4c", 0.1233, 0.25, 0.5525], ["P", "4c", 0.2594, 0.25, 0.8607]], "relaxed_in": "r²SCAN", "starting_structure": "a calculated one from the Open Quantum Materials Database"}, "ground_state": {"method": "r²SCAN", "program": "dft", "energy_above_hull_meV_per_atom": 8}, "notes_on_the_results": {"notes": ["By their coarse meshes of k-points, the list's energies can be several meV off.", "The crystal lies 8 meV per atom above another structure of this formula, one from Alexandria in space group P4/nmm.", "The magnetic order is undecided, since the lowest states are too close to rank with confidence. The values are for one of them. Spins are opposed in all of the V–V pairs at 2.53 Å and in none at 3.51 Å. The spins form alternating (010) layers, 1.8 Å apart. Only some starts reach its moments, and DFT often gives such a metal moments that the real one lacks, so this one's may not be real.", "This is the lowest state found from 14 collinear starts. The list's distances and energies, per V, are from rougher runs with fewer k-points, on the structure relaxed from parallel spins. With the two compared states relaxed and with the full k-points, this state lies 0.2 meV per V below the state without moments."]}}